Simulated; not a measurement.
{"what": "The least recoil energy that knocks Cl off a surface, as in sputtering and in the ion step of plasma atomic layer etching", "surface": "Si(100)-(2×1), with one H on each dimer atom, then modified (H replaced by Cl: 8 in the cell, or 6.8 per nm²)", "kick": "It's given to the Cl atom, along the outward normal.", "series": "Other records change the material, its ending, the modifier, its coverage, the kicked atoms or the angle.", "method": "Born–Oppenheimer molecular dynamics in plane-wave PAW DFT, with r²SCAN in VASP, a cutoff of 400 eV and no dipole correction. It has a shifted 2×2 mesh, Gaussian smearing of 0.08 eV, whose free energy it follows, and the PAW files Cl, H and Si.", "search": "The kicked atoms are given one common velocity, and the rest start still, at 0 K. Velocity Verlet moves them on VASP's forces, with no thermostat and a time step that keeps each move under about 0.1 Å. As bonds stretch, the electrons are solved again from spin-polarised starts, and a lower state is taken. A trial near the threshold then goes back to about where that state became the lower. The energy that it still gains is added to the outward motion of the kicked atoms and their ligands. A trial ends once the leading atom has turned back, or has come clear, with whatever it carries, by 2.5 Å more than the covalent radii's sum and at least 4 Å, or by 0.8 Å less once it's over the whole slab and pulled by under 0.2 eV/Å. One that does neither in 1.6 ps or 700 steps, or that nears the slab's next image, counts as not leaving. One that is clear counts as leaving if it has energy to spare. That is its kinetic energy along the normal, less the binding that remains and the numerical drift of the total energy, of which a hot molecule, or one with atoms that weren't kicked, is charged only its rise's share. The binding comes from the slab and the fragment calculated apart, each neutral and as it stands. Kicks are tried until one that takes it off and one that doesn't lie within 6%. That assumes that a stronger kick never does less, which can fail where the atom runs into others or can take them with it. Where that seemed likely, a weaker kick was tried too.", "limits": "This is one site and one direction, and counts only the first flight. What leaves is taken to be neutral, and the electrons stay in their lowest state that was found. Their total spin is free to change, which a real flight may be too quick for, and would then cost more. There are no vibrations, which would spread the threshold, and no spin–orbit coupling, which would lower it for a heavy open-shell atom. It isn't the ion energy at which sputtering begins, since an ion passes on only part of its energy, and that has to be turned outwards.", "check_against_measurements": "Three thresholds in r²SCAN were checked against electron-beam damage. A threshold's largest part is the energy to free an atom, which was checked by 24 elements' cohesive energies, without zero-point or spin–orbit terms. In r²SCAN those are a mean of 0.36 eV (6%) off, and the differences between elements 0.51 eV (25%), of which 94% have the right sign. The three thresholds meet the marks that were set beforehand, but those differences miss theirs, of 20%, so a comparison between elemental solids is rough. Its bonds to other elements weren't checked.", "slab": "Cl₈H₁₆Si₅₆, over 118 Å². The slab was cut from the bulk crystal, with 7 atomic layers and an H-capped back. The lowest 2 layers and their H are held. Of the surface before its modification: This is the flat monohydride, whereas a wafer that was last cleaned in HF is rougher and richer in H. The modified layer is the lowest, in r²SCAN+rVV10 in our DFT code, of those that learned potentials proposed after 9,779 trial structures. A plasma leaves a layer that is less ordered, and often thicker. Its lattice is r²SCAN+rVV10's, from our DFT code. Its free atoms were relaxed in r²SCAN in VASP, to a largest force of 0.03 eV/Å.", "threshold_in_r²SCAN": {"eV": 5.02, "between_eV": [4.845, 5.111], "found": "where the spare energy vanishes, by interpolation", "the_Cl_leaves_just_above_it_as": "Cl", "ratio_to_the_frozen_removal_energy": 1.24}, "the_kicked_atoms": {"about": "In r²SCAN, before the kick. Bonds are judged by distance, up to 1.25 times the covalent radii's sum, but none is counted between a compound's cations, and only one for an H on a non-metal. Bader's charges scatter by about 0.1 e between like atoms, and divide a bond between the host's own atoms unreliably.", "kicked_mass_Da": 35.5, "depth_of_the_Cl_under_the_highest_atom_Å": 0.0, "bonds_to_the_rest_Å": {"Cl–Si": [2.06]}, "Bader_charges_e": {"the_kicked_Cl": -0.73, "mean_of_the_atoms_that_hold_it": {"Si": 0.67}}, "the_slab's_gap_on_these_k_points_eV": 1.53}, "frozen_removal_energy": {"about": "The energy to take the kicked atoms far away with every atom frozen, theirs and the slab's, as single points on the r²SCAN structure. The slab and the free atoms are each neutral, and each the lowest that a few starting spins led to. The other methods start from r²SCAN's electronic states, and only rVV10 has long-range dispersion. Nothing relaxes, so it's more than a desorption energy.", "eV": {"r²SCAN": 4.07, "r²SCAN+rVV10": 4.19, "PBEsol": 4.33, "RPBE": 3.78, "HSE06": 4.06}, "the_methods": "agree that it costs energy", "spread_eV": 0.55, "spread_%_of_r²SCAN's": 13.5, "moments_in_r²SCAN_μB": {"free Cl": 1, "the slab that is left": 1.0}}, "trials_in_r²SCAN": [{"kick_eV": 4.845, "outcome": "Cl comes clear, but would fall back", "after_fs": 150, "steps_calculated": 48, "highest_rise_Å": 2.92, "kinetic_energy_along_the_normal_eV": 0.07, "binding_that_remains_eV": 0.37, "spare_eV": -0.33, "gained_by_changes_of_spin_state_eV": 0.03, "drift_of_the_total_energy_%_of_the_kick": 0.8}, {"kick_eV": 5.111, "outcome": "Cl leaves", "after_fs": 106, "steps_calculated": 38, "highest_rise_Å": 2.92, "kinetic_energy_along_the_normal_eV": 0.44, "binding_that_remains_eV": 0.24, "spare_eV": 0.16, "gained_by_changes_of_spin_state_eV": 0.01, "drift_of_the_total_energy_%_of_the_kick": 0.6}, {"kick_eV": 5.991, "outcome": "Cl leaves", "after_fs": 76, "steps_calculated": 33, "highest_rise_Å": 2.9, "kinetic_energy_along_the_normal_eV": 1.5, "binding_that_remains_eV": 0.22, "spare_eV": 1.25, "gained_by_changes_of_spin_state_eV": 0.05, "drift_of_the_total_energy_%_of_the_kick": 0.5}], "the_slowest_flight_that_left": {"about": "In r²SCAN, after the kick of 5.111 eV. The rise, the kinetic energy and the pull are along the normal, for the centre of mass of the kicked atoms with any ligands that hung on them, less any that have broken away. Their moment is that within the PAW spheres, which hold only part of it.", "columns": ["fs", "rise_Å", "kinetic_energy_eV", "the_cell's_potential_energy_eV", "pull_back_eV_per_Å", "moment_μB"], "rows": [[10.13, 0.51, 4.11, 0.96, 2.74, 0.0], [22.51, 1.04, 2.72, 2.16, 2.4, 0.0], [38.02, 1.57, 1.6, 3.2, 1.89, 0.0], [58.61, 2.08, 0.84, 4.0, 1.01, 0.41], [82.46, 2.53, 0.54, 4.23, 0.36, 0.5]], "hardest_pull_eV_per_Å": 2.74, "at_a_rise_of_Å": 0.6, "as_Cl_comes_clear": {"angle_from_the_normal_deg": 21, "kinetic_energy_of_its_sideways_motion_eV": 0.07, "kinetic_energy_of_the_slab_eV": 0.35, "largest_move_of_an_atom_of_the_slab_Å": 0.27}}, "least_energy_of_a_particle_that_could_give_the_kick": {"about": "By the kinematics of one elastic head-on collision, from the r²SCAN threshold. They hold only for one direct hit from behind the atom, as by an electron that has crossed a thin foil, and aren't thresholds for a plasma's ions.", "an_ion_eV": {"He": 13.8, "Ne": 5.43, "Ar": 5.04, "Kr": 6.01, "Xe": 7.5}, "an_electron_keV": 75.6}, "tests_of_the_method": {"The frozen removal energy in r²SCAN on a Γ-centred 3×3 mesh": {"eV": 4.07, "difference_eV": 0.0, "difference_%": 0.0}}, "structure": {"about": "In Å, with atoms counted from 0.", "cell": [[10.872, 0.0, 0.0], [0.0, 10.872, 0.0], [0.0, 0.0, 24.9]], "symbols": ["Si", "Si", "Si", "Si", "Si", "Si", "Si", "Si", "Si", "Si", "Si", "Si", "Si", "Si", "Si", "Si", "H", "H", "H", "H", "H", "H", "H", "H", "H", "H", "H", "H", "H", "H", "H", "H", "Si", "Si", "Si", "Si", "Si", "Si", "Si", "Si", "Si", "Si", "Si", "Si", "Si", "Si", "Si", "Si", "Si", "Si", "Si", "Si", "Si", "Si", "Si", "Si", "Si", "Si", "Si", "Si", "Si", "Si", "Si", "Si", "Si", "Si", "Si", "Si", "Si", "Si", "Si", "Si", "Cl", "Cl", "Cl", "Cl", "Cl", "Cl", "Cl", "Cl"], "positions": [[5.436, 5.436, 2.928], [8.154, 8.154, 2.928], [5.436, 0.0, 2.928], [8.154, 2.718, 2.928], [0.0, 5.436, 2.928], [2.718, 8.154, 2.928], [0.0, 0.0, 2.928], [2.718, 2.718, 2.928], [9.513, 6.795, 4.287], [1.359, 9.513, 4.287], [9.513, 1.359, 4.287], [1.359, 4.077, 4.287], [4.077, 6.795, 4.287], [6.795, 9.513, 4.287], [4.077, 1.359, 4.287], [6.795, 4.077, 4.287], [4.63, 4.63, 2.006], [6.242, 6.242, 2.006], [7.348, 7.348, 2.006], [8.959, 8.959, 2.006], [4.632, 10.068, 2.0], [6.239, 0.804, 2.0], [7.35, 1.914, 2.0], [8.957, 3.522, 2.0], [0.804, 6.239, 2.0], [10.068, 4.632, 2.0], [3.522, 8.957, 2.0], [1.914, 7.35, 2.0], [0.806, 0.806, 2.006], [10.066, 10.066, 2.006], [1.912, 1.912, 2.006], [3.524, 3.524, 2.006], [8.176, 5.414, 5.644], [0.022, 8.132, 5.644], [8.132, 0.022, 5.644], [10.85, 2.74, 5.644], [2.696, 5.458, 5.644], [5.414, 8.176, 5.644], [2.74, 10.85, 5.644], [5.458, 2.696, 5.644], [1.359, 6.794, 7.078], [4.077, 9.512, 7.078], [1.359, 1.359, 6.922], [4.077, 4.077, 6.922], [6.795, 6.795, 6.922], [9.513, 9.513, 6.922], [6.795, 1.359, 7.078], [9.513, 4.077, 7.078], [0.0, 5.435, 8.474], [2.718, 8.153, 8.474], [0.001, 0.0, 8.243], [2.718, 2.718, 8.243], [5.436, 5.436, 8.243], [8.154, 8.153, 8.243], [5.436, -0.001, 8.474], [8.154, 2.717, 8.474], [4.142, 6.728, 9.724], [6.86, 9.446, 9.724], [4.011, 1.424, 9.724], [6.729, 4.142, 9.724], [9.447, 6.86, 9.724], [1.293, 9.578, 9.724], [9.578, 1.292, 9.724], [1.425, 4.01, 9.724], [3.222, 4.93, 10.936], [5.94, 7.648, 10.937], [2.216, 0.502, 10.938], [4.933, 3.22, 10.938], [7.651, 5.938, 10.938], [10.369, 8.656, 10.938], [8.658, 10.366, 10.937], [0.505, 2.212, 10.936], [5.432, 2.722, 12.872], [2.714, 0.004, 12.872], [2.727, 5.426, 12.872], [5.444, 8.145, 12.872], [0.009, 2.708, 12.872], [10.867, 8.158, 12.872], [8.149, 5.441, 12.872], [8.162, 10.862, 12.872]], "held_atoms": [0, 1, 2, 3, 4, 5, 6, 7, 8, 9, 10, 11, 12, 13, 14, 15, 16, 17, 18, 19, 20, 21, 22, 23, 24, 25, 26, 27, 28, 29, 30, 31], "kicked_atoms": [72], "direction_of_the_kick": [0, 0, 1], "moves_of_over_0.2_Å_by_the_end_of_the_trial_at_5.111_eV": {"Si 51": [0.13, -0.03, 0.17], "Si 52": [0.03, -0.13, 0.17], "Si 58": [0.1, 0.03, 0.23], "Si 59": [-0.02, -0.1, 0.23], "Si 64": [0.0, 0.0, 0.27], "Si 67": [0.0, 0.0, 0.26], "Cl 72": [-0.36, 0.36, 2.92], "Cl 74": [-0.15, 0.15, 0.15]}}, "run_times": ["r²SCAN relaxation in VASP (80 atoms): 380 s on 32 vCPUs (AMD EPYC).", "single point in VASP (r²SCAN), 7 runs (79 to 80 atoms): 72 to 478 s each on 32 vCPUs (AMD EPYC, Intel Xeon).", "single points of a free atom or molecule in VASP, in several spin states (r²SCAN) (1 atoms): 31 s on 16 vCPUs (AMD EPYC).", "a leg of a r²SCAN trajectory in VASP, 4 runs (80 atoms): 1,328 to 5,419 s each on 32 vCPUs (AMD EPYC, Intel Xeon).", "single points in VASP (r²SCAN, r²SCAN+rVV10, PBEsol, RPBE), 2 runs (79 to 80 atoms): 207 to 428 s each on 32 vCPUs (AMD EPYC).", "single points of a free atom or molecule in VASP, in several spin states (r²SCAN, r²SCAN+rVV10, PBEsol, RPBE) (1 atoms): 41 s on 16 vCPUs (AMD EPYC).", "r²SCAN single point in VASP, with Bader's charges by critic2 (80 atoms): 176 s on 32 vCPUs (Intel Xeon).", "single points in VASP (r²SCAN, HSE06), 2 runs (79 to 80 atoms): 959 to 1,681 s each on 32 vCPUs (Intel Xeon).", "single points of a free atom or molecule in VASP, in several spin states (r²SCAN, HSE06) (1 atoms): 42 s on 16 vCPUs (Intel Xeon)."]}